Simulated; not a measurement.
{"formula": "Sr2CrSbO6", "space_group": "C2/m", "property": "magnetic ordering temperature, exchange couplings and magnons", "method": {"name": "r²SCAN+U (U = 1 eV on Cr) fit to collinear orders' energies, with a classical Monte Carlo", "program": "The DFT code and UppASD 6.0.2", "known_error": "On oxides and fluorides with a U it was mostly too low, and came within a quarter of the measured ordering temperature for 7 of 9 in our first test but only 1 of 11 in a second, where it gave 0.1 to 2 times the measured one, and it was far too high for a ferromagnetic iodide."}, "notes": ["These values belong to the calculated collinear order, which may well not be the real one, and another order would have others.", "The couplings are from the energies of collinear orders, with the relaxed crystal held. 18 runs were made, in cells of up to 40 atoms. The k-meshes have 16 to 36 points.", "The Curie–Weiss temperature is much rougher than an ordering temperature, and can have the wrong sign where couplings compete.", "A coupling's neighbours are the number of such pairs that an atom of its first site has, on average.", "With the same couplings, quantum spins S would have mean-field and Curie–Weiss temperatures (S + 1)/S times as large as these classical ones.", "With a U the couplings and magnons may still be too strong. Classical spins order too low, which can hide that in the temperature.", "The values leave out spin–orbit coupling.", "The remaining notes are on the crystal's structure and ground state.", "In our tests on oxides, the gap in r²SCAN with a U missed measured ones by 0.5 eV on average, and was about as often too wide as too narrow.", "r²SCAN+U can choose the wrong magnetic order, or give one to a crystal that really has none."], "caution": "Some of these results are doubtful; see the notes after them.", "values": {"neel_temperature_K": null, "mean_field_temperature_K": 7.1, "curie_weiss_temperature_K": 0.5, "model_keeps_the_order": null, "magnon_bandwidth_meV": null, "mean_spins_with_what_they_induce_μB": {"Cr": 3.0}, "chief_couplings": [{"pair": "Cr–Cr", "distance_Å": 5.57, "neighbours": 2, "spins": "opposed", "J_meV": -0.64}, {"pair": "Cr–Cr", "distance_Å": 5.57, "neighbours": 4, "spins": "half opposed", "J_meV": 0.34}, {"pair": "Cr–Cr", "distance_Å": 5.57, "neighbours": 4, "spins": "half opposed", "J_meV": 0.13}, {"pair": "Cr–Cr", "distance_Å": 5.61, "neighbours": 2, "spins": "opposed", "J_meV": -0.25}, {"pair": "Cr–Cr", "distance_Å": 7.85, "neighbours": 2, "spins": "parallel", "J_meV": 0.02}]}, "structure": {"cell": {"a": 9.649, "b": 5.564, "c": 5.608, "beta": 125.55}, "sites": [["Sr", "4i", 0.2503, 0, 0.7477], ["Cr", "2a", 0, 0, 0], ["Sb", "2d", 0, 0.5, 0.5], ["O", "4i", 0.2514, 0, 0.1993], ["O", "8j", 0.0275, 0.251, 0.2793]], "relaxed_in": "r²SCAN+U (U = 1 eV on Cr)", "starting_structure": "a calculated one from the Materials Project"}, "ground_state": {"method": "r²SCAN+U", "program": "dft", "energy_above_hull_meV_per_atom": 0, "magnetic_order": "antiferromagnetic"}, "notes_on_the_results": {"notes": ["They are fitted to E = −Σ J e·e over pairs of unit vectors, so a positive J favours parallel spins. There are 6 couplings, out to 7.9 Å, which take in those of longer bonds. Of the couplings, 1 is too small to tell from none, and taken as none. The fit misses the energies by 0.02 meV per spin, where those energies span 2.7 meV per spin.", "All of one atom's couplings add up to: Cr +1.82 meV. In such a sum each counts as positive where it favours this order. In the model, parallel spins lie 0.85 meV per spin above this order, with the structure held.", "Cooled in UppASD, the model ends in a spiral or canted state, under 0.01 meV per spin below this order. That gain is 0.2% of the cooled state's energy. In that state the Cr–Cr pairs at 5.57 Å that are opposed in this order have a mean cosine of +0.12, and the Cr–Cr pairs at 5.57 Å that are parallel in this order have a mean cosine of −0.66. The gain is under twice what the fit misses its own energies by, so it doesn't show which state is really lower.", "In a classical Monte Carlo (UppASD) the cooled state orders at 3.0 K, against 7.1 K in mean field. Since that state isn't the collinear order that was calculated, only the mean-field figure, which is nearly the same for both, is given as a value. In one direction the order has next to no stiffness, so the Monte Carlo's figure depends much on the shape of the sample that was simulated, and isn't given as a value."]}, "run_times": {"this_property": ["r²SCAN+U single point, 12 runs (spin-polarised): from 7 s (20 atoms, 36 k-points) to 15 s (40 atoms, 16 k-points) on 16 vCPUs (AMD EPYC), summing to 2.0 min.", "r²SCAN+U single point, 6 runs (20 atoms, spin-polarised): from 14 s (32 k-points) to 21 s (36 k-points) on 4 vCPUs (AMD EPYC), summing to 94 s.", "UppASD, classical Heisenberg Monte Carlo temperature scan with the model's ground state (2 spins and 14 couplings per cell, supercells of some thousands of spins): 39 s on 16 vCPUs (AMD EPYC).", "Together these used 48 vCPU-minutes."]}}